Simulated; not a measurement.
{"formula": "Nb2W3Mo", "space_group": "Cmmm", "property": "electric field gradients and quadrupole couplings", "method": {"name": "r²SCAN", "program": "dft", "known_error": "In our tests on 74 crystals, 83 quadrupole couplings of various elements lay typically 10% from the measured ones, and within 25% four times in five, though small ones can be far off."}, "notes": ["The gradients are for atoms at rest. Vzz is the tensor's principal value of largest size. A coupling is the size of eQVzz/h, for the isotope's tabulated quadrupole moment Q (Stone, IAEA, INDC(NDS)-0833, 2021). A site's number counts its element's sites in the structure's order.", "Spin–orbit coupling is left out, which can move the gradients at and beside W. In our tests it moved some heavy elements' by next to nothing, and Bi's in Bi₂Se₃ by over half.", "We haven't compared a gradient at W1 and W2 with measurement, so the known error doesn't cover it."], "caution": "Some of these results are doubtful; see the notes after them.", "structure": {"cell": {"a": 4.529, "b": 13.583, "c": 6.418}, "sites": [["Nb", "2a", 0, 0, 0], ["Nb", "2d", 0, 0, 0.5], ["Nb", "4i", 0, 0.3331, 0], ["W", "4l", 0, 0.5, 0.2532], ["W", "8n", 0, 0.168, 0.2544], ["Mo", "4j", 0, 0.333, 0.5]], "relaxed_in": "r²SCAN", "starting_structure": "a calculated one from the Alexandria database"}, "values": {"sites": {"Nb1": {"Vzz_1e21_V_per_m2": 0.67, "asymmetry": 0.42, "Vzz_axis": "along c", "isotope": "93Nb", "quadrupole_coupling_size_MHz": 5.19, "highest_NQR_line_MHz": 0.852}, "Nb2": {"Vzz_1e21_V_per_m2": -1.25, "asymmetry": 0.1, "Vzz_axis": "along c", "isotope": "93Nb", "quadrupole_coupling_size_MHz": 9.69, "highest_NQR_line_MHz": 1.61}, "Nb3": {"Vzz_1e21_V_per_m2": 2.14, "asymmetry": 0.04, "Vzz_axis": "along c", "isotope": "93Nb", "quadrupole_coupling_size_MHz": 16.6, "highest_NQR_line_MHz": 2.76}, "W1": {"Vzz_1e21_V_per_m2": 2.32, "asymmetry": 0.39}, "W2": {"Vzz_1e21_V_per_m2": 2.35, "asymmetry": 0.13}, "Mo": {"Vzz_1e21_V_per_m2": null}}}, "ground_state": {"method": "r²SCAN", "program": "dft", "energy_above_hull_meV_per_atom": 35, "magnetic_order": "none"}, "notes_on_the_results": {"notes": ["In 10²¹ V/m², Vzz comes out as −1.19 (asymmetry 0.06) at Mo. That isn't given as a value, since it changes much with the k-points.", "At Nb1, a coarser mesh of k-points changes the gradient by 24%.", "At Nb2, a coarser mesh of k-points changes the gradient by 12%.", "At Nb3, a coarser mesh of k-points changes the gradient by 16%.", "By Löwdin's projections, Nb1's d orbitals hold 4.36 electrons, and dxy + dx²−y² − (dxz + dyz)/2 − dz² is +0.01, with z along the axis of Vzz; Nb2's d orbitals hold 4.40 electrons, and dxy + dx²−y² − (dxz + dyz)/2 − dz² is −0.02, with z along the axis of Vzz; Nb3's d orbitals hold 4.37 electrons, and dxy + dx²−y² − (dxz + dyz)/2 − dz² is +0.02, with z along the axis of Vzz. These counts move charge from anions to cations, so they compare only between sites with like neighbours, and to about 0.03 electron. A positive imbalance makes Vzz more positive, but uneven p orbitals, which aren't counted, often outweigh it.", "At W1 and W2, a coarser mesh of k-points may change the gradient by up to a quarter, or by 0.04 × 10²¹ V/m² where it is small."]}, "run_times": {"this_property": ["r²SCAN single point with electric field gradients (12 atoms, 960 k-points): 13 s on 16 vCPUs (Intel Xeon).", "r²SCAN single point with electric field gradients (12 atoms, 432 k-points): 40 s on 4 vCPUs (Intel Xeon).", "r²SCAN single point (12 atoms, 432 k-points): 54 s on 4 vCPUs (Intel Xeon).", "Together these used 9.7 vCPU-minutes."]}}